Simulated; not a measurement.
{"formula": "LiCdPaS4", "space_group": "Imma", "property": "relaxed structure and formation energy", "method": {"name": "r²SCAN", "program": "dft", "known_error": "On compounds of Pa to Cm in our tests, with or without rVV10, it missed over 50 measured formation enthalpies by 0.07 to 0.08 eV per atom and 147 volumes by 2.2% on average. Its competing phases and elements may have used any of our builds. Put on one zero, their energies agreed within 0.13 meV per atom in nine of ten, but about one magnetic run in fifty ended in another state."}, "notes": ["A learned potential took the relaxation's first steps, and DFT finished it. No distortion of lower symmetry was looked for, except any that an order of spins or orbitals brings, so the crystal may be unstable against one.", "The values with spin–orbit coupling rest on a further run, with no atom moved. All the others leave it out. With Pa to Cm we haven't tested the coupling's effect on the formation energy against measurement, and it can differ much between functionals and between programs.", "The hull is built from a list of measured and predicted phases of these elements, in the same method. Most of those were relaxed by a learned potential and then loosely by DFT, which in a few left the potential's cell as it was.", "In our tests the cohesive energies of Th to Cm missed by up to 1 eV per atom.", "A label such as S1 counts that element's sites, in the structure's order.", "The formation energy is relative to bcc Li, hcp Cd, tetragonal Pa and orthorhombic S₈.", "Our list of phases has no other structure of this formula, so none was compared.", "Few compounds of Pa have been made, so a missing competing phase is likelier than usual.", "Protactinium has no stable isotope, so this crystal is radioactive.", "The gap in r²SCAN is typically 20 to 30% too narrow, by our tests.", "With spin–orbit coupling a gap in r²SCAN is usually too narrow, so it needn't be nearer the real one than the gap without."], "values": {"formation_energy_eV_per_atom": -1.434, "energy_above_hull_meV_per_atom": 31, "cohesive_energy_eV_per_atom": 4.41, "band_gap_eV": 1.56, "gap_is_direct": false, "least_direct_gap_eV": 1.58, "density_g_per_cm3": 4.75, "volume_Å3_per_atom": 23.9, "magnetic_order": "none", "formation_energy_with_spin_orbit_eV_per_atom": -1.443, "band_gap_with_spin_orbit_eV": 1.37, "least_direct_gap_with_spin_orbit_eV": 1.39, "dimensions_of_bonding": 3, "is_polar": false, "nearest_neighbours_Å": {"Li–S": 2.49, "Pa–S": 2.61, "Cd–S": 2.67}, "neighbours": {"Li": "4 S (2 at 2.49 and 2 at 2.55 Å) [LiS₄ tetrahedron, angles 105 to 125°]", "Cd": "6 S (4 at 2.67 and 2 at 2.83 Å) [CdS₆ octahedron, angles 86 to 94°]", "Pa": "6 S (2 at 2.61 and 4 at 2.69 Å) [PaS₆ octahedron, angles 81 to 99°]", "S1": "1 Li at 2.49 Å, 1 Pa at 2.61 Å and 2 Cd at 2.67 Å", "S2": "1 Li at 2.55 Å, 2 Pa at 2.69 Å and 1 Cd at 2.83 Å"}, "shortest_distances_of_other_pairs_Å": {"Cd–Cd": 3.84, "Cd–Pa": 3.87}, "lowest_mixture_of_other_formulas": [{"formula": "Li3PaS4", "space_group": "P2/c", "share_of_atoms": 0.381, "formation_energy_eV_per_atom": -1.694, "structure_is_from": "Alexandria"}, {"formula": "Pa2S5", "space_group": "C2/c", "share_of_atoms": 0.333, "formation_energy_eV_per_atom": -1.766, "structure_is_from": "Alexandria"}, {"formula": "CdS", "space_group": "P6_3mc", "share_of_atoms": 0.286, "formation_energy_eV_per_atom": -0.81, "structure_is_from": "the Materials Project"}], "energy_above_that_mixture_meV_per_atom": 31}, "structure": {"cell": {"a": 7.678, "b": 8.134, "c": 10.714}, "sites": [["Li", "4e", 0, 0.25, 0.6498], ["Cd", "4c", 0.25, 0.25, 0.25], ["Pa", "4a", 0, 0, 0], ["S", "8h", 0, 0.0217, 0.243], ["S", "8i", 0.2278, 0.25, 0.9866]], "relaxed_in": "r²SCAN", "before_relaxation": {"source": "a calculated one from the Alexandria database", "space_group": "Imma", "cell": {"a": 7.716, "b": 8.145, "c": 10.822}, "sites": [["Li", "4e", 0, 0.25, 0.6495], ["Cd", "4c", 0.25, 0.25, 0.25], ["Pa", "4a", 0, 0, 0], ["S", "8h", 0, 0.0213, 0.2419], ["S", "8i", 0.2258, 0.25, 0.9848]]}}, "notes_on_the_results": {"notes": ["Through its 4 S, Li shares corners with 6 Cd and 6 Pa. Through its 6 S, Cd shares edges with 2 Cd and 4 Pa, and corners with 6 Li. Through its 6 S, Pa shares edges with 4 Cd and 2 Pa, and corners with 6 Li.", "No moments survive from a start with parallel spins.", "The band gap is indirect, from the zone-boundary point k = (0, 0, 1) to Γ. The least direct gap lies at the zone-boundary point k = (0, 0, 1). Here k is in the reciprocal axes of the conventional cell."]}, "run_times": {"relaxation_and_ground_state": ["The learned potential PET-MAD, first guess at the structure, which DFT may not use (14 atoms): 10 s on 4 vCPUs (AMD EPYC).", "r²SCAN single point, 3 runs (14 atoms): from 9 s (3×3×3 k-mesh) to 25 s (3×3×3 k-mesh, spin-polarised) on 4 vCPUs (Intel Xeon), summing to 56 s.", "r²SCAN relaxation (14 atoms, 3×3×3 k-mesh, 8 steps): 27 s on 4 vCPUs (Intel Xeon).", "r²SCAN single point with band energies (14 atoms, 3×3×3 k-mesh, bands at 55 k-points): 4 s on 16 vCPUs (AMD EPYC).", "r²SCAN single point with band energies (14 atoms, 3×3×3 k-mesh, bands at 18 k-points): 12 s on 4 vCPUs (Intel Xeon).", "r²SCAN+SOC single point with band energies, 2 runs (14 atoms, 3×3×3 k-mesh): 8 s (with a search for the band edges over many further k-points) and 10 s (bands at 10 k-points) on 16 vCPUs (Intel Xeon).", "Together these used 13 vCPU-minutes."]}}